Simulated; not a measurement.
{"formula": "RbI3", "space_group": "Pnma", "property": "point defect", "of": {"defect": "O on I's site", "site": ["I", "4c", 0.3428, 0.25, 0.3468]}, "method": {"name": "HSE06 supercell at one k-point, with the atoms held where r²SCAN+rVV10 left them after a search in PBEsol, and corrected for its size", "program": "VASP 6.6.1, with our DFT code for the band gap and the permittivities, and pydefect 0.10.1 for the correction"}, "notes": ["Charges from +1 to −1 were calculated, in a supercell of 48 atoms whose images lie 9.7 Å apart. There, at one mean-value k-point, away from Γ, VASP relaxed 15 defect structures with PBEsol, and then, with r²SCAN+rVV10, the best at each charge that the defect held. A relaxation stops, often at its first step in the second functional, once it is predicted to gain under 4 meV more in the first or 8 meV in the second, and that gain is counted. One that runs out of steps may have up to 50 meV left. The size correction (after Kumagai and Oba) uses a static permittivity of 4.9 to 10.8 by axis. Of three sites it is on the one that is lowest at a charge of −1, by 0.23 and 0.27 eV in PBEsol. Its other charges were started only there, and on another site its levels may differ.", "The remaining notes are on the crystal's structure and ground state.", "The gap of a halide in r²SCAN+rVV10 is typically 25 to 35% too narrow, by our tests.", "With spin–orbit coupling a gap in r²SCAN+rVV10 is usually too narrow, so it needn't be nearer the real one than the gap without."], "caution": "Some of these results are doubtful; see the notes after them.", "values": {"host_band_gap_eV": 2.58, "stable_charges": [1, -1], "further_charges_may_be_stable": true, "transition_levels": [{"charges": "+1/-1", "above_valence_band_eV": 1.15, "below_conduction_band_eV": 1.43}]}, "structure": {"cell": {"a": 10.742, "b": 6.556, "c": 9.73}, "sites": [["Rb", "4c", 0.1695, 0.25, 0.0272], ["I", "4c", 0.1253, 0.25, 0.5443], ["I", "4c", 0.3428, 0.25, 0.3468], ["I", "4c", 0.4228, 0.25, 0.7625]], "relaxed_in": "r²SCAN+rVV10", "starting_structure": "a calculated one from the Materials Project"}, "ground_state": {"method": "r²SCAN+rVV10", "program": "our DFT code", "energy_above_hull_meV_per_atom": 0, "magnetic_order": "none"}, "notes_on_the_results": {"notes": ["VASP then ran HSE06 on three of the defect's structures and on the perfect cell, with the atoms held. Those are the states that were stable in r²SCAN or might become so, and the hybrid hasn't tested any other charge. The valence-band top is the perfect cell's highest level, moved by r²SCAN's step from its k-point to the true top, and the gap of 2.6 eV is HSE06's by our DFT code. These values leave out spin–orbit coupling, which narrows the ground state's gap by 0.15 eV.", "As the Fermi level rises through the gap, the defect's charge goes from +1 to −1. (+1/−1) lies 1.15 eV above the valence-band top and 1.43 eV below the conduction-band bottom. It takes more than one electron at once, but there the charge 0 lies 0.09 eV higher, so near that a negative U isn't shown.", "Counting from the valence-band top, the study from r²SCAN+rVV10's energies, in the same gap, has (+1/0) at 1.00 eV; (0/−1) at 1.10 eV.", "At a charge of −1, it has 1 I at 2.01 Å and 1 Rb at 2.88 Å, where I had 1 I at 3.02 Å and 1 Rb at 3.62 Å, and lies 0.6 Å off the site, and 2 Rb atoms have moved 0.9 to 1.1 Å towards the defect's site. At a charge of +1, it has 2 I at 1.93 to 2.35 Å, where I had 1 I at 3.02 Å and 1 Rb at 3.62 Å (of which 1 Rb is now 4.83 Å away), and lies 2.4 Å off the site, and 3 I atoms have moved 0.7 to 0.9 Å off their sites.", "At a charge of 0, HSE06 leaves a force of 1.1 eV/Å, net of any in the perfect cell, on an atom of a localised state that misses being stable by 0.09 eV, so that state might gain up to some tenths of an eV by relaxing.", "Not every starting structure settled in the search for a distortion that traps a hole at a charge of −1, so a lower state at a charge of 0 may have been missed.", "At a charge of +1 it has moved so far that it is really an interstitial beside a vacancy. Only the nearest neighbours are listed, so longer bonds may be left out.", "HSE06 often makes so wide a gap too narrow, by a few tenths of an eV or, in the widest, by over 2 eV, so levels may lie further from one edge or both than is given, and one just inside the true gap may be missed."], "on_the_method": {"known_error": "Only two deep acceptors' levels were checked, which were 0.06 and 0.13 eV deeper than measured."}}, "run_times": {"this_property": ["Our DFT code, r²SCAN single point, 2 runs (16 atoms): 20 s (16 k-points) and 33 s (60 k-points) on 4 vCPUs (AMD EPYC).", "Our DFT code, r²SCAN single point with band energies, 3 runs (16 atoms, 16 k-points): from 17 s (bands at 27 k-points) to 28 s (bands at 54 k-points) on 16 vCPUs (AMD EPYC), summing to 71 s.", "Our DFT code, r²SCAN single point with band energies (16 atoms, 16 k-points, bands at 4 k-points): 17 s on 4 vCPUs (AMD EPYC).", "Our DFT code, HSE06 single point with band energies (16 atoms, 16 k-points, bands at 3 k-points): 3.0 min on 32 vCPUs (AMD EPYC).", "Our DFT code, r²SCAN single point with band energies (16 atoms, 45 k-points, bands at 4 k-points): 22 s on 4 vCPUs (AMD EPYC).", "Our DFT code, r²SCAN DFPT Γ-point phonons, permittivity and Born charges with their ground state (16 atoms, 24 k-points, further k-points of its own for the field's response): 46 s on 16 vCPUs (AMD EPYC).", "pydefect, finite-size charge corrections, 39 runs: 2 to 5 s each on 4 vCPUs, summing to 2.2 min.", "Its runs, timed or not, include those on the perfect crystal, and the semilocal search for the defect's structures."]}}